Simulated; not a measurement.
{"formula": "CsLaHgTe3", "space_group": "Cmcm", "property": "refractive index and optical absorption", "method": {"name": "r²SCAN+rVV10 by independent particles, moved to HSE06's gap, without excitons, local fields, phonons or spin–orbit coupling", "program": "dft", "known_error": "In our tests on 54 crystals with direct gaps over 1.2 eV, it missed the refractive index measured below the gap by 3% on average, while Abbe numbers were about a quarter too high, and absorption near the edge was often only half the measured."}, "notes": ["The onsets share the error of HSE06's gap. In our tests on 150 semiconductors to which it gave 1 to 4 eV, HSE06 missed the measured gap by 0.3 eV on average, and was up to about 1 eV too narrow in ionic ones.", "The remaining notes are on the crystal's structure and ground state.", "The gap in r²SCAN+rVV10 is typically 20 to 30% too narrow, by our tests.", "With spin–orbit coupling a gap in r²SCAN+rVV10 is usually too narrow, so it needn't be nearer the real one than the gap without."], "caution": "Some of these results are doubtful; see the notes after them.", "structure": {"cell": {"a": 4.643, "b": 16.595, "c": 12.112}, "sites": [["Cs", "4c", 0, 0.252, 0.25], ["La", "4a", 0, 0, 0], ["Hg", "4c", 0, 0.5428, 0.25], ["Te", "4c", 0, 0.9339, 0.25], ["Te", "8f", 0, 0.3691, 0.5523]], "relaxed_in": "r²SCAN+rVV10", "starting_structure": "a calculated one from the Open Quantum Materials Database"}, "values": {"refractive_index_at_long_wavelengths": 2.63, "electronic_permittivity": 6.92, "refractive_index_at_589_nm": 3.06, "refractive_index_at_589_nm_by_polarisation": {"along a": 3.07, "along b": 2.91, "along c": 3.21}, "birefringence_at_long_wavelengths": 0.194, "birefringence_at_589_nm": 0.303, "abbe_number": null, "onset_of_direct_absorption_at_1_per_μm_eV": 1.99, "onset_above_band_gap_eV": 0.16, "onset_of_direct_absorption_at_10_per_μm_eV": 2.78, "direct_absorption_at_589_nm_per_μm": 2.6, "efficiency_of_an_ideal_solar_cell_0.5_μm_thick_by_direct_absorption_percent": 22.4}, "ground_state": {"method": "r²SCAN+rVV10", "program": "dft", "energy_above_hull_meV_per_atom": 0, "magnetic_order": "none"}, "notes_on_the_results": {"notes": ["Every transition is moved up by 0.40 eV, which makes the least direct gap 1.83 eV, as in HSE06. That is also its band gap.", "The transition across r²SCAN+rVV10's least direct gap, at Γ, is allowed: its Kane energy 2|p|²/m is 1.31 eV, as a mean over polarisations (3.9 along a, 0.00 along b and 0.00 along c).", "Some polarisation reaches 1 per μm at 1.86 eV, and at 2.04 eV all of them do, a spread of 0.18 eV. By axis, it is first reached at 1.86 eV along a, 2.04 eV along b and 2.03 eV along c.", "Up to 9 eV, the mean ε₂, smoothed by 0.1 eV, has peaks of 10 at 3.9 eV and 7.7 at 5.3 eV.", "Light of 589 nm lies above the direct gap, so the index there is the real part of a complex one, which we haven't tested and which can change fast with the wavelength. The mean index rises by 0.2431 from 656 to 486 nm, for an Abbe number of 8.5, which doesn't count, since the crystal absorbs at or near those wavelengths.", "Sunlight (AM1.5G) offers 18.8 mA/cm² above the band gap of 1.83 eV, of which a film 500 nm thick on a mirror, with no reflection at its front, absorbs 16.0. With only the radiative loss of a perfect absorber with that gap, a film's efficiency would be 22.4%.", "If p, d or f levels of Hg and Te form a band edge, spin–orbit coupling mixes them, which can shrink the spread between polarisations. r²SCAN+rVV10 misplaces the f levels of La, so the transitions from or to them are unreliable.", "Spin–orbit coupling, which is left out, narrows the least direct gap by 0.25 eV, and may move the onsets by as much. The absorption at 589 nm could then be much stronger."]}, "run_times": {"this_property": ["HSE06 single point (12 atoms, 48 k-points): 31 s on 32 vCPUs (Intel Xeon).", "r²SCAN+rVV10 single point with independent-particle optics (12 atoms, 48 k-points, 24-point k-mesh for the optics, 191 bands, k·p interpolation between the k-points): 4.4 min on 4 vCPUs (Intel Xeon).", "r²SCAN+rVV10 single point with independent-particle optics (12 atoms, 48 k-points, 1 k-point for the optics, 46 empty bands): 82 s on 4 vCPUs (Intel Xeon).", "Together these used 40 vCPU-minutes."]}}